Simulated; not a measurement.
{"formula": "Yb2SI2", "space_group": "R-3m", "property": "a calculation that gave no result", "of": {"calculation": "an absorption spectrum with spin–orbit coupling", "settings": {"gap": "HSE06", "wavelength": 589, "thickness": 500}}, "method": {"name": "an absorption spectrum with spin–orbit coupling, for the crystal as relaxed in r²SCAN+rVV10", "program": "dft"}, "notes": ["The remaining notes are on the crystal's structure and ground state.", "r²SCAN binds trivalent Yb too weakly, by about 0.6 eV for each Yb atom beyond its usual error, and divalent YbCl₂ by 0.4, in our tests against measurement. It also puts Yb's filled 4f levels too high, which narrows the gap of a compound of divalent Yb or closes it.", "The ground state's two gaps alone don't show whether spin–orbit coupling has inverted the bands.", "With spin–orbit coupling a gap in r²SCAN+rVV10 is usually too narrow, unless the bands are inverted, so it needn't be nearer the real one than the gap without."], "caution": "The crystal's structure or ground state is in some doubt; see the notes after the results.", "structure": {"cell": {"a": 4.136, "c": 30.989}, "sites": [["Yb", "6c", 0, 0, 0.3823], ["S", "3a", 0, 0, 0], ["I", "6c", 0, 0, 0.2224]], "relaxed_in": "r²SCAN+rVV10", "starting_structure": "a calculated one from the Alexandria database"}, "ground_state": {"method": "r²SCAN+rVV10", "program": "dft", "energy_above_hull_meV_per_atom": 44, "magnetic_order": "none"}, "notes_on_the_results": {"notes": ["With spin–orbit coupling r²SCAN's bands have no gap, against 0.14 eV without it, and a metal's spectrum with the coupling hasn't been set up here.", "The remaining notes are on the crystal's structure and ground state.", "In r²SCAN+rVV10, a gap as narrow as this crystal's is often half the real one, or less."]}, "run_times": {"this_calculation": ["r²SCAN single point, 2 runs (5 atoms): 6 s (100 k-points) and 10 s (338 k-points) on 4 vCPUs (Intel Xeon).", "r²SCAN single point with band energies, 2 runs (5 atoms, 169 k-points): 8 s (bands at 8 k-points) and 15 s (bands at 89 k-points) on 4 vCPUs (Intel Xeon).", "r²SCAN+SOC single point with band energies (5 atoms, 100 k-points, with a search for the band edges over many further k-points): 12 s on 16 vCPUs (Intel Xeon).", "Together these used 5.8 vCPU-minutes."]}}